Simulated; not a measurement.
{"formula": "K2NaNiF6", "space_group": "I4/mmm", "property": "relaxed structure and formation energy", "method": {"name": "r²SCAN+U (U = 2.4 eV on Ni)", "program": "dft", "known_error": "On oxides and halides with a U in our tests, it missed measured formation enthalpies by 0.03 eV per atom and volumes by 1% on average. Its competing phases and elements may have used any of our builds. Put on one zero, their energies agreed within 0.13 meV per atom in nine of ten, but about one magnetic run in fifty ended in another state."}, "notes": ["The hull is built from a list of measured and predicted phases of these elements, in the same method. Most of those were relaxed by a learned potential and then loosely by DFT, which in a few left the potential's cell as it was.", "The energies of the metals with a U, and of O₂, F₂ and Cl₂, each have a shift that is fitted to measured formation enthalpies.", "In our tests on fluorides of Cr and Co, the method favoured the metal's higher valence by about 0.2 eV per metal atom, which bears on the energy above the hull.", "A label such as F1 counts that element's sites, in the structure's order.", "The formation energy is relative to bcc K, bcc Na, Ni's fitted energy and F₂'s fitted energy.", "Our list of phases has no other structure of this formula, so none was compared.", "In our tests on five chlorides and bromides, the gap in r²SCAN with a U was up to 1.5 eV too narrow. We have tested no fluoride, whose gap may be several eV too narrow.", "r²SCAN+U can choose the wrong magnetic order, or give one to a crystal that really has none.", "With a U, an order of the d orbitals can distort a crystal far more than it really does."], "caution": "Some of these results are doubtful; see the notes after them.", "structure": {"cell": {"a": 5.693, "c": 8.384}, "sites": [["K", "4d", 0, 0.5, 0.25], ["Na", "2a", 0, 0, 0], ["Ni", "2b", 0, 0, 0.5], ["F", "4e", 0, 0, 0.2624], ["F", "8h", 0.2747, 0.2747, 0]], "relaxed_in": "r²SCAN+U (U = 2.4 eV on Ni)", "before_relaxation": {"source": "a calculated one from the Materials Project", "space_group": "Fm-3m", "cell": {"a": 8.343}, "sites": [["K", "8c", 0.25, 0.25, 0.25], ["Na", "4a", 0, 0, 0], ["Ni", "4b", 0.5, 0.5, 0.5], ["F", "24e", 0.2703, 0, 0]]}}, "values": {"formation_energy_eV_per_atom": -2.673, "energy_above_hull_meV_per_atom": 0, "band_gap_eV": 1.14, "gap_is_direct": false, "least_direct_gap_eV": 1.21, "density_g_per_cm3": 3.35, "volume_Å3_per_atom": 13.59, "magnetic_order": "ferromagnetic", "kind_of_order_is_decided_in_this_method": false, "net_moment_μB_per_formula_unit": 1.0, "dimensions_of_bonding": 3, "is_polar": false, "nearest_neighbours_Å": {"Ni–F": 1.81, "Na–F": 2.2, "K–F": 2.85}, "neighbours": {"K": "12 F (4 at 2.85 and 8 at 2.91 Å) [KF₁₂ cuboctahedron]", "Na": "6 F (2 at 2.20 and 4 at 2.21 Å) [NaF₆ octahedron]", "Ni": "6 F (4 at 1.81 and 2 at 1.99 Å) [NiF₆ octahedron]", "F1": "1 Ni at 1.99 Å, 1 Na at 2.20 Å and 4 K at 2.85 Å", "F2": "1 Ni at 1.81 Å, 1 Na at 2.21 Å and 4 K at 2.91 Å"}, "shortest_distances_of_other_pairs_Å": {"K–Na": 3.53, "K–Ni": 3.53}, "lowest_mixture_of_other_formulas": [{"formula": "K2NiF6", "space_group": "Fm-3m", "share_of_atoms": 0.45, "formation_energy_eV_per_atom": -2.417, "structure_is_from": "the Materials Project"}, {"formula": "K2NiF4", "space_group": "I4/mmm", "share_of_atoms": 0.35, "formation_energy_eV_per_atom": -2.765, "structure_is_from": "the Materials Project"}, {"formula": "NaF", "space_group": "Fm-3m", "share_of_atoms": 0.2, "formation_energy_eV_per_atom": -2.962, "structure_is_from": "the Materials Project"}], "energy_above_that_mixture_meV_per_atom": -26}, "notes_on_the_results": {"notes": ["A learned potential took the first steps in at least one of the crystal's relaxations, and DFT finished the one that gave this structure. The crystal may be unstable against a distortion of lower symmetry.", "The starting structure has space group Fm-3m with 10 atoms in the primitive cell.", "The magnetic order is undecided, since the lowest states are too close to rank with confidence.", "Occupations of the d shells' natural orbitals, out of 1 for each spin, with U = 2.4 eV on Ni: Ni, majority 1.00 × 3, 0.99, 0.45 and minority 1.00 × 3, 0.30, 0.21.", "The electrons with a U may settle in several states, and this is the lowest that a search found in this cell. The orbitals with a U have less symmetry than the starting structure, and the atoms were free to follow.", "The band gap is indirect, from Γ to the zone-boundary point k = (0.5, 0.5, 0.5). Both edges of the gap belong to the majority spin. The least direct gap within one spin lies at the zone-boundary point k = (0.5, 0.5, 0.5). Here k is in the reciprocal axes of the conventional cell.", "The search for the ground state also went on from the structure and moments of another calculation of this crystal, which had ended lower than its usual starts, and whose times aren't counted here. That calculation began from its own structure, in space group I4/mmm, which may have been a measured one."]}, "run_times": {"relaxation_and_ground_state": ["r²SCAN+U single point, 4 runs (10 atoms, spin-polarised): from 6 s to 14 s (both of those: 4×4×4 k-mesh) on 4 vCPUs (AMD EPYC), summing to 44 s.", "r²SCAN+U single point (20 atoms, 256 k-points, spin-polarised): 2.7 min on 16 vCPUs (Intel Xeon).", "r²SCAN+U search for the lowest filling of the orbitals, 4 runs (10 atoms, 16 k-points, spin-polarised, light settings): 11 s to 1.7 min each on 4 vCPUs (AMD EPYC), summing to 3.2 min.", "r²SCAN+U search for the lowest filling of the orbitals (10 atoms, 16 k-points, spin-polarised, light settings): 5 s on 16 vCPUs (Intel Xeon).", "r²SCAN+U single point, 15 runs: from 6 s (10 atoms, 75 k-points, light settings) to 40 s (10 atoms, 7×7×7 k-mesh, spin-polarised) on 4 vCPUs (AMD EPYC), summing to 3.9 min.", "r²SCAN+U single point, 9 runs (spin-polarised): from 5 s (10 atoms, 75 k-points, light settings) to 43 s (20 atoms, 108 k-points, light settings) on 16 vCPUs, summing to 2.8 min.", "r²SCAN+U relaxation, 2 runs (10 atoms, spin-polarised): 16 s (75 k-points, 8 steps) and 41 s (5×5×5 k-mesh, 7 steps) on 4 vCPUs (AMD EPYC).", "r²SCAN+U relaxation, 4 runs (10 atoms, spin-polarised): from 6 s (75 k-points, 3 steps) to 23 s (8×8×8 k-mesh, 2 steps) on 16 vCPUs (Intel Xeon), summing to 47 s.", "r²SCAN+U single point with band energies, 2 runs (10 atoms, 7×7×7 k-mesh, spin-polarised): 8 s (bands at 16 k-points) and 11 s (bands at 66 k-points) on 16 vCPUs (Intel Xeon).", "Together these used 2.4 vCPU-hours."]}}